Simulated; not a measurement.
{"formula": "Sc2O3", "space_group": "Ia-3", "property": "a dopant's or impurity's charge states, levels and formation energy", "of": {"defect": "P on Sc's site", "site": ["Sc", "8a", 0, 0, 0]}, "series": ["Guests on Sc's site in Sc2O3 (Ia-3)", "P on Sc's site in different crystals"], "results": {"r²SCAN": {"method": {"name": "r²SCAN supercell at one k-point, searched from several starting structures in PBEsol, corrected for its size, and set against HSE06's band edges, with the energies of the states that are stable or nearly so from a larger supercell of 160 atoms", "program": "VASP 6.6.1 for the supercells and the alignment of the band edges, and our DFT code for the host's permittivities, gap in HSE06 and competing phases, with our own scripts for the search, the relaxations and the size correction", "known_error": "As it's run here, against 16 measured levels of s and p elements on a site (12 in Si or Ge), this method was 0.09 eV off on average, or 7% of the gap (34% at worst), where guessing mid-gap is 31% off. That passed our mark. It gave no value for 2 more. The tests of the method as it's run here weren't blind: the calculation, and our rules for which values count, were refined after results on those cases had been seen, though nothing was fitted to them. Formation energies were checked only for 8 interstitial 3d metals in Si, and were 0.43 eV (16%) from measured ones on average, and mostly too low.", "formation_energies": "They are VASP's, all raised by 0.15 eV, which is our DFT code's difference from it on single points at a charge of +2, each with its own elements. That is because VASP's PAW files here are lighter. At a charge of 0 the shifted energy still lies about 0.12 eV above our DFT code's."}, "values": {"host_band_gap_in_HSE06_eV": 5.69, "stable_charges": [2, 0], "further_charges_may_be_stable": true, "transition_levels": [{"charges": "+2/0", "above_valence_band_eV": 3.52, "below_conduction_band_eV": 2.17}], "formation_energy_with_fermi_level_at_valence_band_top_eV": {"+2": -3.69, "+1": 0.53, "0": 3.36}, "formation_energy_with_fermi_level_in_mid_gap_eV": 2.0, "growth_for_these_energies": {"favours_the_defect": "most", "chemical_potentials_from_elements_at_0_K_eV": {"P": 0.0, "Sc": -4.07}, "in_equilibrium_with": ["elemental P", "solid ScPO₄ from the Materials Project"]}}, "bader_charges": {"method": "Bader's partition of r²SCAN's density in our DFT code, on VASP's structures and spins, in units of e. They are usually much smaller than formal charges.", "by_the_cell's_charge": {"+2": {"guest": 3.67, "atom_that_it_replaces": 2.1, "nearest_neighbours": [{"element": "O", "count": 6, "mean_charge": -1.46, "in_the_perfect_crystal": -1.4}]}, "0": {"guest": 2.27, "atom_that_it_replaces": 2.1, "nearest_neighbours": [{"element": "O", "count": 3, "mean_charge": -1.52, "in_the_perfect_crystal": -1.4}]}}}, "second_code": {"method": "Our DFT code repeated the stable states in r²SCAN as single points on VASP's structures and spins, with its own PAW files and its own energies of the elements. It then searched each for a lower electronic state, with the spin free and the atoms held. The structures, the band edges, any change in a larger supercell and any hydrogen-like estimate are taken from the first calculation, so those aren't checked.", "levels_above_valence_band": {"(+2/0)": {"VASP_eV": 3.52, "dft_eV": 3.46, "difference_as_percent_of_the_gap": -1.1}}, "formation_energy_from_the_elements_in_mid_gap": {"VASP_eV": 5.92, "dft_eV": 6.07, "difference_as_percent": 2.5}, "search_by_charge": {"+2": "It found no state more than 0.05 eV lower.", "0": "It found no state more than 0.05 eV lower."}}, "g0w0": {"method": "Our DFT code ran G₀W₀ from r²SCAN, without spin–orbit coupling, on the host's own cell, with a k-mesh of 2×2×2, and on the defect's closed shells, with the supercell's 80 sites and one k-point. A closed shell's quasiparticle gives the level with the atoms held, and our own code corrects that for the cell's size, taking its charge as a point. VASP's energy of the relaxation that follows is added where an electron leaves, and subtracted where one arrives. A level that takes several electrons at once is the mean of its steps. These levels weren't converged in the cell's size or checked against measurements, and a d or f level can depend strongly on the functional from which G₀W₀ starts.", "host's_gap_eV": 6.34, "levels": {"(+2/0)": {"r²SCAN's_level_as_percent_of_HSE06's_gap": 62, "G₀W₀'s_level_above_its_valence_band_eV": 3.9, "as_percent_of_its_gap": 62, "steps": [{"from_charge": 2, "to_charge": 1, "G₀W₀'s_level_with_the_atoms_held_eV": 5.5, "r²SCAN's_relaxation_energy_eV": 0.71, "change_in_a_larger_supercell_eV": 0.09}, {"from_charge": 0, "to_charge": 1, "G₀W₀'s_level_with_the_atoms_held_eV": 1.66, "r²SCAN's_relaxation_energy_eV": 1.26}]}}}}, "HSE06": {"method": {"name": "HSE06 supercell at one k-point, with the atoms relaxed from where r²SCAN left them after a search in PBEsol, and corrected for its size, with r²SCAN's changes of energy in a larger supercell of 160 atoms", "program": "Our DFT code, after the semilocal runs in VASP 6.6.1, with our own scripts for the search, the relaxations and the size correction", "known_error": "As it's run here, against 18 measured levels of s and p elements on a site (13 in Si or Ge), this method was 0.08 eV off on average, or 9% of the gap (36% at worst), and mostly too high, where guessing mid-gap is 32% off. That passed our mark. The tests of the method as it's run here weren't blind: the calculation, and our rules for which values count, were refined after results on those cases had been seen, though nothing was fitted to them."}, "values": {"host_band_gap_eV": 5.71, "stable_charges": [2, 0], "further_charges_may_be_stable": true, "transition_levels": [{"charges": "+2/0", "above_valence_band_eV": 3.56, "below_conduction_band_eV": 2.16}]}}, "DD-RSH-CAM": {"method": {"name": "DD-RSH-CAM supercell at one k-point, with the atoms relaxed from where r²SCAN left them after a search in PBEsol, and corrected for its size, with r²SCAN's changes of energy in a larger supercell of 160 atoms", "program": "Our DFT code, after the semilocal runs in VASP 6.6.1, with our own scripts for the search, the relaxations and the size correction", "known_error": "As it's run here, against 16 measured levels of s and p elements on a site (13 in Si or Ge), this method was 0.10 eV off on average, or 10% of the gap (42% at worst), and mostly too high, where guessing mid-gap is 31% off. That passed our mark. It gave no value for 2 more. The tests of the method as it's run here weren't blind: the calculation, and our rules for which values count, were refined after results on those cases had been seen, though nothing was fitted to them."}, "values": {"host_band_gap_eV": 7.28, "stable_charges": [2, 0], "further_charges_may_be_stable": true, "transition_levels": [{"charges": "+2/0", "above_valence_band_eV": 4.32, "below_conduction_band_eV": 2.95}]}}}, "agreement": "The functionals r²SCAN, HSE06 and DD-RSH-CAM agree that this defect can turn positive (a donor level), and that it is stable at a charge of +2 and 0. A level counts here however deep it is, and needn't dope the crystal. Further charges may be stable in each. The one level that can be compared is (+2/0): r²SCAN, HSE06 and DD-RSH-CAM put it 62%, 62% and 59% of the way up their gaps, and differ by 3% of the gap. These results aren't independent: the hybrids start from r²SCAN's structures and spins, or from each other's, and try no other charge, and r²SCAN takes HSE06's band edges.", "formation_energy_from_the_elements_in_mid_gap": {"about": "The guest comes from its element at 0 K, and any atom that it replaces returns to its own, so no compound limits their chemical potentials. The Fermi level is in the middle of HSE06's gap, and each method has its own lowest charge there. The elements have r²SCAN's structures and magnetic orders in each method, but for weak moments and moves worth under 0.05 eV, and any change that r²SCAN found in a larger supercell is added in each. Unless it's noted otherwise, the r²SCAN and rev-vdW-DF2 values are VASP's, shifted by our DFT code's difference from it on single points in r²SCAN. The HSE06 value comes from the same code and supercells as its levels, with no dispersion forces. The rev-vdW-DF2 value comes from single points in VASP on r²SCAN's structures and spins, at each charge within 0.5 eV of the lowest in r²SCAN. HSE06's and rev-vdW-DF2's formation energies haven't been checked against measurements. HSE06's value rests on elemental Sc, and a hybrid is poorly suited to a metal with partly filled d bands.", "r²SCAN": {"program": "VASP, shifted towards our DFT code", "charge": 2, "energy_eV": 6.07}, "HSE06": {"program": "our DFT code", "charge": 2, "energy_eV": 5.77, "by_charge_with_fermi_level_at_valence_band_top_eV": {"+2": 0.05, "0": 7.17}}, "rev-vdW-DF2": {"program": "VASP, shifted towards our DFT code", "charge": 2, "energy_eV": 6.07}, "agreement": {"on_the_sign": "they agree", "spread_eV": 0.3, "spread_as_percent_of_the_mean_size": 5}}, "explaining_quantities": {"about": "These are for the first supercell, and the charges that came out stable, except those whose energy is only an estimate. Each functional relaxes from the last one's structure, and stops once it's predicted to gain under 8 meV more (16 in r²SCAN, after its first step), so distances may be a few hundredths of an Å off its own minimum, or still the last one's. One k-point can split bonds that should be equal, by as much as 6% for a soft centre in a narrow gap, and so a splitting of that size doesn't show a real distortion. A guest's move off its site may be false too. Orbitals are Kohn–Sham ones at the supercell's one k-point, which misses the band edges, and count from that functional's own valence-band top with no correction for the cell's charge, so they aren't transition levels. The nearest atoms needn't all be bonded.", "host_band_edges_on_r²SCAN's_structure_with_the_mean_potentials_aligned": {"r²SCAN": {"valence_band_top_eV": 0.0, "conduction_band_bottom_eV": 4.45}, "HSE06": {"valence_band_top_eV": -0.68, "conduction_band_bottom_eV": 5.02}}, "host_static_permittivity_in_r²SCAN_principal_values": [15.6, 15.6, 15.6], "r²SCAN": {"moments_and_shares": "within VASP's atomic spheres", "nearest_atoms_of_the_replaced_atom_Å": {"O": [2.12, 2.12, 2.12, 2.12, 2.12, 2.12]}, "by_charge": {"+2": {"nearest_atoms_Å": {"O": [1.76, 1.76, 1.76, 1.76, 1.76, 1.76]}, "guest_off_its_site_Å": 0.0, "largest_move_of_a_host_atom_Å": 0.39, "the_cell's_moment_μB": 0, "highest_filled_orbital": {"eV": -0.12, "percent_on_the_guest": 0}, "lowest_empty_orbital": {"eV": 4.14, "percent_on_the_guest": 6}}, "0": {"nearest_atoms_Å": {"O": [1.68, 1.69, 1.7, 2.68, 2.68, 2.73]}, "guest_off_its_site_Å": 0.43, "largest_move_of_a_host_atom_Å": 0.36, "the_cell's_moment_μB": 0, "highest_filled_orbital": {"eV": 1.65, "percent_on_the_guest": 36}, "lowest_empty_orbital": {"eV": 4.67, "percent_on_the_guest": 0}}}}, "HSE06": {"moments_and_shares": "Hirshfeld's and Voronoi's, in our DFT code", "nearest_atoms_of_the_replaced_atom_Å": {"O": [2.12, 2.12, 2.12, 2.12, 2.12, 2.12]}, "by_charge": {"+2": {"nearest_atoms_Å": {"O": [1.76, 1.76, 1.76, 1.76, 1.76, 1.76]}, "guest_off_its_site_Å": 0.0, "largest_move_of_a_host_atom_Å": 0.39, "the_cell's_moment_μB": 0, "highest_filled_orbital": {"eV": -0.12, "percent_on_the_guest": 0}, "lowest_empty_orbital": {"eV": 5.43, "percent_on_the_guest": 4}}, "0": {"nearest_atoms_Å": {"O": [1.67, 1.68, 1.69, 2.73, 2.74, 2.8]}, "guest_off_its_site_Å": 0.46, "largest_move_of_a_host_atom_Å": 0.4, "the_cell's_moment_μB": 0, "highest_filled_orbital": {"eV": 1.83, "percent_on_the_guest": 41}, "lowest_empty_orbital": {"eV": 5.95, "percent_on_the_guest": 0}}}}, "DD-RSH-CAM": {"moments_and_shares": "Hirshfeld's and Voronoi's, in our DFT code", "nearest_atoms_of_the_replaced_atom_Å": {"O": [2.12, 2.12, 2.12, 2.12, 2.12, 2.12]}, "by_charge": {"+2": {"nearest_atoms_Å": {"O": [1.75, 1.75, 1.75, 1.75, 1.75, 1.75]}, "guest_off_its_site_Å": 0.0, "largest_move_of_a_host_atom_Å": 0.4, "the_cell's_moment_μB": 0, "highest_filled_orbital": {"eV": -0.13, "percent_on_the_guest": 0}, "lowest_empty_orbital": {"eV": 6.83, "percent_on_the_guest": 4}}, "0": {"nearest_atoms_Å": {"O": [1.64, 1.65, 1.66, 2.78, 2.8, 2.87]}, "guest_off_its_site_Å": 0.5, "largest_move_of_a_host_atom_Å": 0.44, "the_cell's_moment_μB": 0, "highest_filled_orbital": {"eV": 2.18, "percent_on_the_guest": 45}, "lowest_empty_orbital": {"eV": 7.49, "percent_on_the_guest": 1}}}}}, "structure": {"host": {"relaxed_in": "r²SCAN", "relaxed_by": "our DFT code", "cell": {"a": 9.834}, "sites": [["Sc", "8a", 0, 0, 0], ["Sc", "24d", 0.2859, 0, 0.25], ["O", "48e", 0.0955, 0.1415, 0.6312]], "starting_structure": "a measured one from the Crystallography Open Database"}, "defect_in_r²SCAN": {"supercell_vectors_Å": [[0.0, 0.0, -9.834], [0.0, 9.834, 0.0], [9.834, 0.0, 0.0]], "the_16_nearest_atoms_from_the_guest_by_charge_Å": {"+2": [["O", 0.67, -1.15, -1.16], ["O", -0.66, 1.15, 1.16], ["O", -1.16, 0.67, -1.15], ["O", 1.16, -0.66, 1.15], ["O", -1.15, -1.16, 0.67], ["O", 1.15, 1.16, -0.66], ["Sc", -2.44, 2.06, 0.03], ["Sc", -2.06, -0.03, 2.44], ["Sc", 0.03, -2.44, 2.06], ["Sc", 2.44, -2.06, -0.03], ["Sc", -0.03, 2.44, -2.06], ["Sc", 2.07, 0.03, -2.44], ["Sc", -2.79, -0.05, -2.45], ["Sc", -2.45, -2.79, -0.05], ["Sc", -0.05, -2.45, -2.79], ["Sc", 2.79, 0.06, 2.45]], "0": [["O", 0.62, -1.3, -0.87], ["O", -1.23, 0.65, -0.96], ["O", 1.18, 1.08, -0.58], ["O", -1.31, 1.47, 1.81], ["O", 1.28, -1.31, 1.95], ["O", -1.7, -1.54, 1.47], ["Sc", 2.02, -0.15, -2.17], ["Sc", -0.13, 2.37, -1.8], ["Sc", 2.32, -2.26, 0.46], ["Sc", -2.62, 1.98, 0.43], ["Sc", 2.32, 2.66, 0.41], ["Sc", -0.18, -2.62, -2.44], ["Sc", -0.18, -2.59, 2.47], ["Sc", -2.23, -0.13, 2.8], ["O", 0.84, 1.26, -3.25], ["O", -1.43, -1.09, -3.14]]}}}, "notes": {"on all the methods": ["Charges from +2 to 0 were calculated, in a supercell of 80 atoms whose images lie 9.8 Å apart. There, at one mean-value k-point, away from Γ, VASP relaxed 52 defect structures with PBEsol, and then, with r²SCAN, the best at each charge that the defect held. A relaxation stops, often at its first step in the second functional, once it is predicted to gain under 4 meV more in the first or 8 meV in the second (16 after its first step), and that gain is counted. One that runs out of steps may have up to 50 meV left. The size correction (after Kumagai and Oba) uses a static permittivity of 15.6. Of the structures in PBEsol, 24 began from random distortions on the reported site, at charges of +2 and 0. Where PBEsol left other forms near the best there, the lowest few were relaxed in r²SCAN too. Last, four in PBEsol began from the best structure of a nearby charge. That stage found no clearly lower state that is counted. Each of two sites of Sc had its own search through the charges. The numbers here are for the site Sc1, on which the defect costs least in r²SCAN, to within 0.05 eV, at a charge of 0.", "No run was made at a negative charge, since the search stops where PBEsol shows no level of the defect's own for more electrons, so such a state isn't ruled out.", "The levels on the other site are only for information, and are from r²SCAN's energies in the first supercell, counted from HSE06's valence-band top. On Sc2 it costs 0.53 eV more in mid-gap, and has (+2/0) at 3.19 eV.", "Only the nearest neighbours are listed, so longer bonds may be left out.", "An element's sites are numbered in the order in which the structure lists them.", "Every value leaves out spin–orbit coupling, which in r²SCAN hardly changes the host's gap.", "The host was relaxed with its symmetry kept. On a coarser k-mesh that both codes took, VASP's gap with the supercell's PAW files differs from our DFT code's in HSE06 by −0.010 eV (−0.2%), and in DD-RSH-CAM by +0.015 eV (+0.2%).", "DD-RSH-CAM's share of exact exchange comes from the electronic permittivity in r²SCAN, and wasn't made self-consistent. Fitted to the screening in the random-phase approximation on r²SCAN's bands, its inverse range is 1.45 Å⁻¹.", "The search can still miss a lower structure. In 91 settled defects of a random sample, twelve further random starting structures at each charge that they held lowered the least energy at some Fermi level by over 0.1 eV in 11, in r²SCAN's first supercell. The median of those falls was 0.4 eV (17% of the gap), and the largest 1.9 eV. Counting unstable charges too, 27 of 424 states fell by over 0.1 eV. This record's values include no such further random structures.", "To scale any error here, 0.1 eV is 1.8% of this crystal's gap in HSE06. The tests and other runs of ours that the methods' notes cite mostly used earlier builds of the programs."], "on r²SCAN": ["Aligned by the mean electrostatic potential, HSE06's valence-band top lies 0.68 eV below r²SCAN's, and its conduction-band bottom 0.57 eV above r²SCAN's, whose gap is 4.45 eV with the supercell's settings. Unless it is said below, a deep level stays put while those edges move, so its depth changes by that edge's shift.", "With r²SCAN, VASP also relaxed the states that are stable or nearly so in a larger supercell, of 160 atoms whose images lie 13.9 Å apart, and corrected them likewise. That changed their energies by −0.05 eV at +2, +0.04 eV at +1 and +0.04 eV at 0. The results include those changes, while the structures are the first cell's. Any other charge takes the change of the nearest one that was repeated. Counting from the valence-band top, the first cell alone gave (+2/0) at 3.48 eV.", "The level (+2/0) takes more than one electron at once (negative U), and there the charge +1 lies 0.70 eV higher.", "At a charge of +2, it has 6 O at 1.76 Å, where Sc had 6 O at 2.12 Å. At a charge of 0, it has 3 O at 1.69 Å, where Sc had 6 O at 2.12 Å (of which 3 O are now 2.68 to 2.73 Å away), and lies 0.4 Å off the site.", "O₂ is taken as no richer than at 1000 K and 1 bar, and all else is at 0 K. With the Fermi level less than 1.84 eV above the valence-band top its energy is below zero, so it would form until it had pushed the Fermi level back.", "HSE06 often makes so wide a gap too narrow, by a few tenths of an eV or, in the widest, by over 2 eV, so levels may lie further from one edge or both than is given, and one just inside the true gap may be missed. The edges' error also passes into the formation energies of charged states, and of those with a shallow or localised carrier.", "The chemical potentials rest on energies at 0 K in r²SCAN, by our DFT code, of the elements, the host and any competing phases, each relaxed within its symmetry and searched for lower magnetic states in small cells. Those phases were picked from lists of known and predicted crystals by earlier calculations and learned potentials' estimates, so one may have been missed. Unmeasured cells that seem to be only the host with a little of the guest weren't counted."], "on HSE06": ["Our DFT code then relaxed the perfect cell and three of the defect's structures in HSE06, on the same lattice. The perfect cell's atoms moved by up to 0.01 Å, which gained 0.01 eV, and the defect's structures were given the same moves beforehand. The valence-band top and the gap of 5.71 eV are HSE06's by our DFT code for the crystal's own cell, whose atoms were relaxed likewise, but on a k-mesh and with its symmetry kept. That widened the gap by 0.02 eV.", "At each structure's end our DFT code searched for a lower electronic state, with the net spin free. The atoms were held in that search, so it can miss a state that is lower only once they have moved. For the states that count it found none more than 0.03 eV lower.", "With r²SCAN, VASP also relaxed the states that are stable or nearly so in a larger supercell, of 160 atoms whose images lie 13.9 Å apart, and corrected them likewise. That changed their energies by −0.05 eV at +2, +0.04 eV at +1 and +0.04 eV at 0. HSE06 wasn't run in that cell, and its energies at those charges are given the same changes. Any other charge takes the change of the nearest one that was repeated.", "As the Fermi level rises through the gap, the defect's charge goes from +2 to 0. (+2/0) lies 3.56 eV above the valence-band top and 2.16 eV below the conduction-band bottom. It takes more than one electron at once (negative U), and there the charge +1 lies 0.82 eV higher. No negative state was found to be stable in the gap.", "Counting from the valence-band top, the study from r²SCAN's energies, in HSE06's gap of 5.69 eV on r²SCAN's structure, has (+2/0) at 3.53 eV.", "At a charge of +2, it has 6 O at 1.76 Å, where Sc had 6 O at 2.12 Å. At a charge of 0, it has 3 O at 1.68 Å, where Sc had 6 O at 2.12 Å (of which 3 O are now 2.73 to 2.80 Å away), and lies 0.5 Å off the site.", "The defect's own relaxation in HSE06 gained 0.02 eV at +2, 0.07 eV at +1 and 0.04 eV at 0.", "HSE06 often makes so wide a gap too narrow, by a few tenths of an eV or, in the widest, by over 2 eV, so levels may lie further from one edge or both than is given, and one just inside the true gap may be missed."], "on DD-RSH-CAM": ["Our DFT code then relaxed the perfect cell and three of the defect's structures in DD-RSH-CAM, on the same lattice. The perfect cell's atoms moved by up to 0.01 Å, which gained 0.05 eV, and the defect's structures were given the same moves beforehand. The valence-band top and the gap of 7.28 eV are DD-RSH-CAM's by our DFT code for the crystal's own cell, whose atoms were relaxed likewise, but on a k-mesh and with its symmetry kept. That widened the gap by 0.05 eV. DD-RSH-CAM's share of exact exchange falls from 100% at short range to 24% at long range, which is the inverse of the crystal's electronic permittivity, and is half way between at 0.3 Å.", "At each structure's end our DFT code searched for a lower electronic state, with the net spin free. The atoms were held in that search, so it can miss a state that is lower only once they have moved. For the states that count it found none more than 0.03 eV lower.", "With r²SCAN, VASP also relaxed the states that are stable or nearly so in a larger supercell, of 160 atoms whose images lie 13.9 Å apart, and corrected them likewise. That changed their energies by −0.05 eV at +2, +0.04 eV at +1 and +0.04 eV at 0. DD-RSH-CAM wasn't run in that cell, and its energies at those charges are given the same changes. Any other charge takes the change of the nearest one that was repeated.", "As the Fermi level rises through the gap, the defect's charge goes from +2 to 0. (+2/0) lies 4.32 eV above the valence-band top and 2.95 eV below the conduction-band bottom. It takes more than one electron at once (negative U), and there the charge +1 lies 0.73 eV higher. No negative state was found to be stable in the gap.", "Counting from the valence-band top, the study from r²SCAN's energies, in HSE06's gap of 5.7 eV, has (+2/0) at 3.53 eV. That puts (+2/0) 2.17 eV below HSE06's conduction-band bottom.", "At a charge of +2, it has 6 O at 1.75 Å, where Sc had 6 O at 2.12 Å. At a charge of 0, it has 3 O at 1.65 Å, where Sc had 6 O at 2.12 Å (of which 3 O are now 2.78 to 2.87 Å away), and lies 0.5 Å off the site.", "The defect's own relaxation in DD-RSH-CAM gained 0.06 eV at +2, 0.19 eV at +1 and 0.11 eV at 0.", "In our tests on oxides of Zn, Cd or main-group metals, DD-RSH-CAM's gap was usually wider than the measured one, in nine of them by 0.7 eV on average. So this gap may be too wide, and levels may lie nearer one edge or both than is given."]}, "run_times": ["HSE06 single point, with a search for lower states, in our DFT code (80 atoms): 18 s on one H200.", "HSE06 relaxation, with a search for lower states, in our DFT code (80 atoms): 15 s on one H200.", "HSE06 band edges of the host in our DFT code (40 atoms): 44 s on 16 vCPUs (AMD EPYC).", "HSE06 relaxation of the host's own cell in our DFT code (40 atoms): 368 s on 8 vCPUs (Intel Xeon).", "HSE06 band edges of the host in our DFT code (40 atoms): 79 s on 8 vCPUs (AMD EPYC).", "HSE06 relaxation, with a search for lower states, in our DFT code, 3 runs (80 atoms): 562 to 2,024 s each on 8 vCPUs (AMD EPYC, Intel Xeon).", "DD-RSH-CAM single point, with a search for lower states, in our DFT code (80 atoms): 509 s on 8 vCPUs (AMD EPYC).", "DD-RSH-CAM relaxation, with a search for lower states, in our DFT code, 4 runs (80 atoms): 453 to 1,536 s each on 8 vCPUs (AMD EPYC, Intel Xeon).", "DD-RSH-CAM band edges of the host in our DFT code, 2 runs (40 atoms): 67 to 193 s each on 16 vCPUs (AMD EPYC, Intel Xeon).", "DD-RSH-CAM relaxation of the host's own cell in our DFT code (40 atoms): 847 s on 8 vCPUs (Intel Xeon).", "HSE06 single point of a reference in our DFT code, 2 runs (2 to 4 atoms): 20 to 34 s each on 8 vCPUs (AMD EPYC).", "r²SCAN single point, with a search for lower states, in our DFT code, 3 runs (80 atoms): 55 to 180 s each on 8 vCPUs (AMD EPYC, Intel Xeon).", "r²SCAN single point of a reference in our DFT code, 2 runs (2 to 4 atoms): 3 to 11 s each on 8 vCPUs (AMD EPYC).", "G₀W₀ of the host in our DFT code (40 atoms): 17 s on 16 vCPUs (AMD EPYC).", "G₀W₀ of a doped supercell in our DFT code, 2 runs (80 atoms): 100 to 212 s each on 16 vCPUs (AMD EPYC, Intel Xeon)."]}